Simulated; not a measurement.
{"formula": "La4Rh2Ag", "space_group": "Cc", "property": "relaxed structure and formation energy", "method": {"name": "r²SCAN", "program": "dft", "known_error": "On alloys and other crystals with few anions or none in our tests, it missed measured formation enthalpies by 0.05 eV per atom and volumes by 1.5% on average. Its competing phases and elements may have used any of our builds. Put on one zero, their energies agreed within 0.13 meV per atom in nine of ten, but about one magnetic run in fifty ended in another state."}, "notes": ["The hull is built from a list of measured and predicted phases of these elements, in the same method. Most of those were relaxed by a learned potential and then loosely by DFT, which in a few left the potential's cell as it was.", "In our tests the cohesive energies of 22 transition metals missed by 0.4 eV per atom on average, and a compound carries its elements' errors in proportion.", "The states at the Fermi level are averaged over about 0.1 eV.", "A label such as La1 counts that element's sites, in the structure's order.", "The formation energy is relative to double hcp La, fcc Rh and fcc Ag.", "Our list of phases has no other structure of this formula, so none was compared."], "structure": {"cell": {"a": 8.772, "b": 14.867, "c": 7.339, "beta": 126.68}, "sites": [["La", "4a", 0, 0.0201, 0], ["La", "4a", 0.0147, 0.4335, 0.3707], ["La", "4a", 0.079, 0.2237, 0.666], ["La", "4a", 0.2679, 0.2153, 0.3372], ["Rh", "4a", 0.3081, 0.0954, 0.033], ["Rh", "4a", 0.4049, 0.3394, 0.7225], ["Ag", "4a", 0.174, 0.3792, 0.0011]], "relaxed_in": "r²SCAN", "before_relaxation": {"source": "a calculated one from the Alexandria database", "space_group": "Cc", "cell": {"a": 8.8, "b": 14.889, "c": 7.345, "beta": 126.73}, "sites": [["La", "4a", 0, 0.0171, 0], ["La", "4a", 0.0149, 0.4326, 0.36], ["La", "4a", 0.0827, 0.2254, 0.6728], ["La", "4a", 0.2654, 0.2135, 0.3345], ["Rh", "4a", 0.3086, 0.0938, 0.0318], ["Rh", "4a", 0.3995, 0.3405, 0.7173], ["Ag", "4a", 0.1775, 0.3801, 0.012]]}}, "values": {"formation_energy_eV_per_atom": -0.559, "energy_above_hull_meV_per_atom": 27, "cohesive_energy_eV_per_atom": 4.77, "band_gap_eV": 0.0, "states_at_fermi_level_per_eV_per_atom": 0.83, "unenhanced_sommerfeld_coefficient_mJ_per_K2_per_mol_of_atoms": 1.96, "density_g_per_cm3": 7.52, "volume_Å3_per_atom": 27.42, "magnetic_order": "none", "dimensions_of_bonding": 3, "is_polar": true, "nearest_neighbours_Å": {"La–Rh": 2.73, "La–Ag": 3.0}, "neighbours": {"La1": "4 Rh (3 at 2.80 to 3.17 and 1 at 3.60 Å), 2 Ag at 3.36 and 3.55 Å and 6 La at 3.62 to 3.84 Å", "La2": "3 Rh (1 at 2.73, 1 at 3.13 and 1 at 3.14 Å), 3 Ag (1 at 3.00, 1 at 3.81 and 1 at 4.04 Å) and 6 La at 3.64 to 4.02 Å", "La3": "4 Rh at 2.81 to 3.33 Å, 2 Ag at 3.10 and 3.36 Å and 7 La at 3.64 to 3.93 Å", "La4": "3 Rh (1 at 2.88, 1 at 2.96 and 1 at 3.04 Å), 2 Ag at 3.21 and 3.32 Å and 7 La at 3.62 to 4.02 Å", "Rh1": "7 La at 2.73 to 3.60 Å and 1 Ag at 3.01 Å", "Rh2": "7 La at 2.81 to 3.17 Å and 1 Ag at 3.69 Å", "Ag": "8 La at 3.00 to 3.81 Å and 2 Rh at 3.01 and 3.69 Å"}, "lowest_mixture_of_other_formulas": [{"formula": "La2RhAg", "space_group": "P2_1/m", "share_of_atoms": 0.571, "formation_energy_eV_per_atom": -0.565, "structure_is_by_analogy": true}, {"formula": "La7Rh3", "space_group": "P6_3mc", "share_of_atoms": 0.238, "formation_energy_eV_per_atom": -0.572, "structure_is_from": "the Materials Project"}, {"formula": "La5Rh3", "space_group": "P-1", "share_of_atoms": 0.191, "formation_energy_eV_per_atom": -0.67, "structure_is_from": "Alexandria"}], "energy_above_that_mixture_meV_per_atom": 27}, "notes_on_the_results": {"notes": ["DFT reaches this structure both by itself and after a learned potential has taken the relaxation's first steps. No distortion of lower symmetry was looked for, except any that an order of spins or orbitals brings, so the crystal may be unstable against one.", "No lower state came from starting with parallel or opposed spins."]}, "run_times": {"relaxation_and_ground_state": ["The learned potential PET-MAD, first guess at the structure, which DFT may not use (14 atoms): 10 s on 4 vCPUs (AMD EPYC).", "r²SCAN single point, 3 runs (14 atoms): from 36 s (90 k-points, light settings) to 80 s (36 k-points, spin-polarised) on 4 vCPUs (AMD EPYC), summing to 2.9 min.", "r²SCAN single point, 21 runs (14 atoms): from 16 s to 43 s (both of those: 90 k-points, spin-polarised, light settings) on 16 vCPUs (AMD EPYC), summing to 10 min.", "r²SCAN relaxation, 2 runs (14 atoms): 15 s (36 k-points, 4 steps) and 53 s (5×5×5 k-mesh, 7 steps) on 16 vCPUs (AMD EPYC).", "r²SCAN single point with band energies (14 atoms, 150 k-points, bands at 173 k-points): 62 s on 16 vCPUs (AMD EPYC).", "Together these used 3.5 vCPU-hours."]}}